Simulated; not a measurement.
{"formula": "Li2VI4", "space_group": "Cmmm", "property": "band gap", "method": {"name": "HSE06, without phonons or spin–orbit coupling, but for the values that name the coupling", "program": "dft", "known_error": "In our tests on 44 magnetic insulators of 3d metals, HSE06 missed the measured gap, mostly an edge of absorption, by 0.7 eV on average, and was usually too wide."}, "notes": ["Whether the gap is direct is judged in the zone of the magnetic cell, which is twice as large as the crystal's primitive cell and folds its bands.", "Excitations within a partly filled d shell can absorb light far below this gap.", "That is with the moments along c, and is only an estimate, since a magnet's band edges may be other states in the two methods.", "The remaining notes are on the crystal's structure and ground state.", "r²SCAN+U+rVV10 can choose the wrong magnetic order, or give one to a crystal that really has none."], "structure": {"cell": {"a": 8.385, "b": 11.809, "c": 4.151}, "sites": [["Li", "4e", 0.25, 0.25, 0], ["V", "2c", 0.5, 0, 0.5], ["I", "4g", 0.2617, 0, 0], ["I", "4j", 0, 0.2563, 0.5]], "relaxed_in": "r²SCAN+U+rVV10 (U = 1 eV on V)", "starting_structure": "a calculated one, made by putting other elements into a structure from the Materials Project or the Crystallography Open Database and relaxing it with the learned potential PET-OMat"}, "values": {"band_gap_eV": 3.82, "gap_type": "indirect", "least_direct_gap_eV": 3.92, "band_gap_with_spin_orbit_eV": 3.79, "sizes_of_the_largest_moments_within_atomic_spheres_μB": {"V": 2.71}}, "ground_state": {"method": "r²SCAN+U+rVV10", "program": "dft", "energy_above_hull_meV_per_atom": 3, "band_gap_eV": 2.86, "band_gap_with_spin_orbit_eV": 2.84, "magnetic_order": "antiferromagnetic"}, "notes_on_the_results": {"notes": ["The gap with spin–orbit coupling is HSE06's, less the 0.03 eV that the coupling takes from the gap in r²SCAN+U+rVV10 on this structure."]}, "run_times": {"this_property": ["HSE06 single point with band energies (14 atoms, 20 k-points, bands at 11 k-points, spin-polarised): 38 s on 16 vCPUs (Intel Xeon)."]}}